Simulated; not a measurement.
{"material": "amorphous SiO₂/largely crystalline HfO₂ with an oxide layer of 75% La and 25% Rb", "family": "dipole layers between amorphous silica and largely crystalline hafnia", "design": {"dopant": "Rb", "codopant": "La", "share": 75}, "added_cations_1e14_per_cm2": {"La": 5.44, "Rb": 1.81}, "method": "Learned potentials made this structure. NEP89 quenched the two films, and PET-MAD relaxed them, and then, with every mass set to 25 u, melted the middle of the stack at 5000 K, held it at 3200 K for 4.5 ps, cooled it to 1400 K in 9 ps and then to 100 K, and relaxed it. r²SCAN at 500 eV (PAW, Γ point, dipole correction) then relaxed it for up to 12 steps, towards 0.12 eV/Å. Atoms tagged 0 stayed where the potentials put them, and those tagged 2 moved as one body. The undoped stacks' and crystalline oxides' values were calculated beforehand in the DFT code, with the same PAW files. A threshold shift is the vacuum step of a blank, which is the same stack with a layer of HfO₂, less this stack's.", "check_against_measurements": "This method missed its check: for six elements, differences between mean shifts were 0.32 V off, where 0.25 was allowed and predicting no change gives 0.44. That supports a large change's direction, and not its size. The other quantities are unchecked. No measured shift was compared for Rb.", "limits": "There is no silicon channel, gate metal or fixed charge, and the layer was put at the interface by hand. The potentials have no explicit long-range electrostatics. PET-MAD's energies favour large dipoles more than r²SCAN's do, so it probably exaggerates differences between layers. The slab's free faces can set its gap. The melt's height is fixed by an assumed volume for each oxide, which the added thickness mostly repeats.", "note": "This is one small glass. Its step scatters from glass to glass by 0.6 to 1.2 V, depending on the layer, so only the mean of many is a prediction. A state's shares are as the DFT code divides it among the atoms, and another division would give other shares.", "zero_of_the_shifts": "The blank only adds HfO₂ to HfO₂, which should shift nothing, yet its vacuum step lies 0.26 ± 0.05 V from that of the stack with no layer, for an unknown cause. So the zero of these shifts is unsure by about that much, and those from the blank were mostly more negative than the measured ones.", "threshold_shift_of_all_cells_V": {"mean": -1.153, "standard_error": 0.085, "cells": 126, "mean_from_the_stack_with_no_layer": -0.885}, "r2SCAN": {"vacuum_step_hafnia_less_silica_eV": -0.201, "slab_gap_eV": 4.004, "highest_filled_state_shares": {"O": 0.93, "Si": 0.0, "Hf": 0.03, "La": 0.04, "Rb": 0.0}, "lowest_empty_state_shares": {"O": 0.44, "Si": 0.0, "Hf": 0.55, "La": 0.01, "Rb": 0.0}, "threshold_shift_V": -1.292, "largest_force_left_eV_per_angstrom": 1.192, "dopants": {"La": {"effective_coordination_number": 5.71, "oxygen_bond_angstrom": 2.462, "share_of_its_oxygens_on_Si": 0.42, "share_of_its_oxygens_on_Hf": 0.58}, "Rb": {"effective_coordination_number": 6.93, "oxygen_bond_angstrom": 3.076, "share_of_its_oxygens_on_Si": 0.93, "share_of_its_oxygens_on_Hf": 0.13}}, "Si_O_Si_bridges": 44, "oxygens_on_one_Si": 8, "O_O_bonds": 0}, "HSE06_on_that_structure": {"vacuum_step_hafnia_less_silica_eV": -0.278, "slab_gap_eV": 4.996}, "structure_from_the_learned_potentials": {"cell_angstrom": [10.5, 10.5, 30.0], "elements": "O Si Si O O Si Si O O Si O O Si O O O O O Si O O O O O O O O O Si O O Si O O O Si Si O O O Si O O O Si O O Si O O Si Si Si O Si O O O O Si O O Si Si Si O Si Si O O O O Hf Hf O Hf Hf O O O Hf Hf O O O O O O O O O O Hf O O O Hf Hf Hf O O O O O O Hf O Hf O O O O O O O O O Hf Hf Hf O O O Hf O O O Hf O O Hf Hf Hf O O Hf O O Hf O O Hf O Hf La O O O Rb O O La La O La La O La Rb O O O", "tags": "100010111110100100110000101010101110111100001000010111000110101000100110121112112212122212122221121221112221121211222221211111121211212222111122111111111111111111", "positions_angstrom": [[0.277, 10.437, 10.392], [2.773, 7.508, 6.344], [5.548, 6.995, 7.148], [3.584, 1.217, 8.089], [2.675, 1.129, 10.537], [3.217, 6.475, 8.854], [9.852, 4.523, 10.728], [7.248, 3.571, 13.079], [4.87, 10.127, 9.863], [10.074, 7.576, 15.644], [6.942, 0.845, 14.558], [2.497, 7.604, 7.943], [1.65, 0.16, 11.365], [8.548, 8.969, 6.186], [0.393, 4.509, 6.922], [6.837, 8.692, 13.675], [6.854, 7.806, 7.66], [10.115, 5.268, 9.285], [4.001, 1.0, 9.617], [2.548, 9.238, 11.34], [9.142, 8.653, 8.756], [6.147, 5.694, 6.386], [2.276, 0.732, 5.956], [8.913, 0.657, 7.723], [10.368, 3.068, 10.902], [10.33, 0.14, 5.578], [1.355, 0.561, 12.858], [8.212, 4.478, 7.629], [7.278, 7.722, 12.433], [4.796, 1.503, 5.806], [9.822, 10.256, 17.756], [2.027, 4.667, 6.876], [2.902, 6.728, 10.442], [3.838, 6.834, 15.242], [4.941, 2.204, 10.117], [0.05, 9.358, 9.176], [6.04, 3.29, 9.683], [2.453, 4.3, 16.537], [6.01, 0.137, 12.196], [1.153, 7.552, 12.453], [6.69, 4.342, 7.087], [7.545, 0.778, 5.462], [4.416, 7.71, 6.191], [2.776, 3.269, 6.466], [6.213, 9.909, 10.757], [5.593, 3.934, 8.229], [2.401, 5.958, 5.908], [9.656, 5.201, 7.738], [9.346, 6.672, 7.127], [4.639, 10.039, 14.499], [8.824, 0.057, 6.191], [7.049, 4.738, 11.996], [10.205, 6.78, 12.731], [0.717, 8.019, 9.857], [1.202, 10.078, 6.284], [2.55, 5.073, 8.364], [4.798, 6.534, 8.508], [0.067, 5.453, 11.905], [5.892, 4.358, 10.901], [6.364, 1.635, 6.219], [7.549, 2.577, 9.572], [6.475, 1.238, 7.802], [6.101, 10.211, 13.802], [3.366, 1.736, 6.573], [7.773, 1.135, 8.785], [0.888, 9.844, 7.874], [1.832, 7.834, 10.974], [8.456, 7.984, 7.452], [6.737, 3.186, 5.974], [6.721, 6.2, 12.724], [7.505, 0.043, 9.959], [1.851, 8.677, 5.69], [5.711, 1.337, 19.426], [4.592, 2.312, 24.112], [5.766, 8.726, 16.652], [9.689, 0.996, 19.34], [0.967, 6.065, 20.366], [2.841, 1.164, 24.536], [0.423, 2.35, 17.851], [0.979, 4.806, 18.893], [2.839, 10.229, 23.009], [6.345, 10.228, 23.007], [8.561, 7.694, 16.226], [4.592, 3.565, 22.53], [4.511, 6.916, 19.793], [6.344, 8.855, 24.477], [9.842, 8.854, 24.488], [8.103, 8.817, 22.525], [1.821, 7.631, 19.433], [2.84, 6.416, 24.537], [7.026, 8.13, 19.674], [4.592, 0.84, 22.721], [9.84, 4.974, 23.013], [8.092, 6.093, 22.717], [6.343, 1.163, 24.535], [4.583, 10.034, 18.772], [4.775, 8.801, 20.33], [4.592, 7.562, 24.109], [8.104, 3.779, 20.177], [1.084, 8.816, 22.525], [8.094, 3.567, 22.528], [9.817, 10.215, 20.871], [10.069, 6.54, 14.307], [5.516, 1.475, 17.429], [1.091, 0.844, 22.72], [2.838, 4.976, 23.015], [4.59, 6.09, 22.722], [3.993, 3.162, 16.909], [0.479, 6.69, 16.66], [6.343, 3.604, 24.483], [3.045, 1.416, 16.363], [8.094, 0.843, 22.717], [8.348, 4.561, 18.476], [7.829, 4.774, 15.635], [1.091, 3.565, 22.533], [2.838, 8.856, 24.477], [6.342, 6.415, 24.536], [8.094, 2.31, 24.11], [6.342, 4.977, 23.012], [1.128, 9.306, 20.36], [4.593, 8.815, 22.525], [0.298, 8.939, 15.138], [2.981, 9.685, 20.953], [4.379, 10.28, 16.697], [1.314, 0.752, 19.62], [9.532, 5.306, 20.923], [9.203, 2.401, 15.524], [8.093, 7.562, 24.108], [10.05, 7.69, 20.421], [9.838, 3.602, 24.486], [7.296, 2.94, 14.98], [1.52, 2.848, 19.413], [1.088, 7.563, 24.109], [2.774, 5.039, 20.846], [9.839, 6.411, 24.537], [9.842, 10.224, 23.01], [9.842, 1.159, 24.538], [1.089, 6.091, 22.721], [4.726, 4.908, 19.916], [9.942, 2.775, 20.254], [7.714, 1.343, 19.182], [8.197, 7.149, 20.854], [2.842, 3.605, 24.488], [1.091, 2.31, 24.115], [2.722, 6.526, 17.294], [3.54, 2.906, 19.07], [6.05, 10.368, 20.872], [2.719, 9.205, 16.486], [9.083, 1.228, 12.376], [8.903, 7.641, 12.242], [8.298, 4.932, 11.027], [6.08, 6.178, 15.912], [0.688, 0.706, 16.104], [4.798, 5.029, 17.918], [9.908, 4.397, 16.795], [2.712, 8.571, 14.282], [6.054, 3.205, 20.059], [7.662, 9.247, 17.664], [2.343, 3.503, 12.202], [6.697, 5.446, 20.832], [5.419, 3.617, 15.543], [6.593, 8.358, 11.089]]}, "structure_after_r2SCAN": {"cell_angstrom": [10.5, 10.5, 30.0], "elements": "O Si Si O O Si Si O O Si O O Si O O O O O Si O O O O O O O O O Si O O Si O O O Si Si O O O Si O O O Si O O Si O O Si Si Si O Si O O O O Si O O Si Si Si O Si Si O O O O Hf Hf O Hf Hf O O O Hf Hf O O O O O O O O O O Hf O O O Hf Hf Hf O O O O O O Hf O Hf O O O O O O O O O Hf Hf Hf O O O Hf O O O Hf O O Hf Hf Hf O O Hf O O Hf O O Hf O Hf La O O O Rb O O La La O La La O La Rb O O O", "tags": "100010111110100100110000101010101110111100001000010111000110101000100110121112112212122212122221121221112221121211222221211111121211212222111122111111111111111111", "positions_angstrom": [[0.262, 10.457, 10.368], [2.773, 7.508, 6.344], [5.548, 6.995, 7.148], [3.584, 1.217, 8.089], [2.688, 1.168, 10.492], [3.217, 6.475, 8.854], [9.966, 4.479, 10.729], [7.138, 3.46, 13.102], [4.894, 10.14, 9.855], [10.07, 7.911, 15.42], [7.104, 0.576, 14.636], [2.497, 7.604, 7.943], [1.633, 0.231, 11.293], [8.548, 8.969, 6.186], [0.393, 4.509, 6.922], [6.736, 8.572, 13.55], [6.854, 7.806, 7.66], [10.115, 5.268, 9.285], [4.029, 1.013, 9.61], [2.527, 9.29, 11.242], [9.142, 8.653, 8.756], [6.147, 5.694, 6.386], [2.276, 0.732, 5.956], [8.913, 0.657, 7.723], [10.597, 3.063, 10.842], [10.33, 0.14, 5.578], [1.404, 0.615, 12.804], [8.212, 4.478, 7.629], [7.264, 7.658, 12.294], [4.796, 1.503, 5.806], [9.812, 10.768, 17.348], [2.027, 4.667, 6.876], [2.92, 6.753, 10.436], [3.784, 7.224, 14.837], [4.958, 2.219, 10.117], [0.05, 9.358, 9.176], [6.062, 3.293, 9.675], [2.453, 4.683, 16.158], [6.236, 0.143, 12.119], [1.114, 7.629, 12.36], [6.69, 4.342, 7.087], [7.545, 0.778, 5.462], [4.416, 7.71, 6.191], [2.776, 3.269, 6.466], [6.266, 9.888, 10.7], [5.593, 3.934, 8.229], [2.401, 5.958, 5.908], [9.656, 5.201, 7.738], [9.346, 6.672, 7.127], [4.617, 10.299, 14.122], [8.824, 0.057, 6.191], [7.085, 4.623, 12.025], [10.202, 6.816, 12.633], [0.724, 8.009, 9.795], [1.202, 10.078, 6.284], [2.55, 5.073, 8.364], [4.798, 6.534, 8.508], [0.128, 5.466, 11.886], [5.958, 4.38, 10.86], [6.364, 1.635, 6.219], [7.567, 2.567, 9.565], [6.475, 1.238, 7.802], [6.178, 10.171, 13.7], [3.366, 1.736, 6.573], [7.773, 1.135, 8.785], [0.888, 9.844, 7.874], [1.832, 7.863, 10.912], [8.456, 7.984, 7.452], [6.737, 3.186, 5.974], [6.777, 6.138, 12.656], [7.543, -0.003, 9.891], [1.851, 8.677, 5.69], [5.95, 2.164, 18.876], [4.962, 3.048, 23.66], [5.696, 9.029, 16.26], [9.878, 1.545, 18.923], [1.293, 6.616, 19.96], [3.211, 1.899, 24.085], [0.561, 2.824, 17.331], [1.399, 5.309, 18.515], [3.209, 10.965, 22.557], [6.714, 10.963, 22.556], [8.536, 7.998, 15.92], [4.962, 4.3, 22.079], [4.94, 7.73, 19.31], [6.714, 9.591, 24.026], [10.212, 9.59, 24.037], [8.473, 9.552, 22.074], [2.139, 8.192, 19.006], [3.21, 7.152, 24.086], [7.374, 8.936, 19.278], [4.962, 1.576, 22.27], [10.209, 5.71, 22.562], [8.461, 6.828, 22.266], [6.713, 1.898, 24.084], [4.967, 10.789, 18.23], [5.148, 9.612, 19.871], [4.961, 8.298, 23.657], [8.435, 4.306, 19.758], [1.454, 9.552, 22.074], [8.464, 4.302, 22.077], [10.151, 10.837, 20.456], [10.044, 6.684, 14.22], [6.07, 2.182, 16.758], [1.461, 1.579, 22.268], [3.208, 5.711, 22.564], [4.96, 6.825, 22.271], [4.065, 3.674, 16.445], [0.528, 7.156, 16.473], [6.713, 4.34, 24.032], [3.284, 1.878, 15.853], [8.464, 1.579, 22.265], [8.76, 5.255, 18.17], [7.818, 4.914, 15.575], [1.46, 4.301, 22.081], [3.207, 9.591, 24.025], [6.712, 7.15, 24.084], [8.464, 3.046, 23.659], [6.712, 5.712, 22.561], [1.455, 9.879, 19.921], [4.963, 9.55, 22.074], [0.236, 9.242, 14.796], [3.319, 10.393, 20.463], [4.397, 10.693, 16.259], [1.529, 1.184, 18.952], [9.908, 5.886, 20.499], [9.191, 2.578, 15.254], [8.463, 8.298, 23.657], [10.408, 8.288, 20.034], [10.207, 4.338, 24.035], [7.221, 3.096, 15.14], [1.765, 3.3, 18.817], [1.458, 8.299, 23.658], [3.208, 5.807, 20.419], [10.208, 7.146, 24.086], [10.212, 10.96, 22.559], [10.211, 1.895, 24.086], [1.459, 6.827, 22.27], [5.098, 5.774, 19.55], [10.369, 3.304, 19.818], [8.037, 2.439, 18.876], [8.523, 7.834, 20.372], [3.211, 4.341, 24.036], [1.461, 3.045, 23.663], [2.836, 6.988, 16.973], [3.827, 3.098, 18.519], [6.35, 11.236, 20.355], [2.727, 9.712, 16.186], [9.053, 1.4, 12.416], [8.887, 7.624, 12.079], [8.407, 4.714, 11.137], [6.116, 6.575, 15.447], [0.748, 1.079, 15.732], [4.827, 5.584, 17.547], [10.064, 4.825, 16.373], [2.638, 8.908, 13.975], [6.267, 3.998, 19.584], [7.658, 9.849, 16.971], [2.602, 3.52, 12.294], [7.065, 6.176, 20.396], [5.332, 4.259, 15.043], [6.562, 8.308, 10.971]]}, "run_times": ["melt and quench of 2 cells with the learned potential PET-MAD, 64 runs (162 atoms): 1,971 to 5,144 s each on 4 vCPUs (AMD EPYC, Intel Xeon).", "r²SCAN relaxation, 126 runs (162 atoms): 99 to 1,410 s each on 16 vCPUs (AMD EPYC, Intel Xeon).", "HSE06 single point, 4 runs (162 atoms): 381 to 1,614 s each on 16 vCPUs (AMD EPYC, Intel Xeon)."]}